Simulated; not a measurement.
{"formula": "Tl3CeI7", "space_group": "Cm", "property": "orbital make-up of the electronic states", "method": {"name": "r²SCAN+rVV10, with Löwdin's projections of the states", "program": "our DFT code", "known_error": "In our tests on 61 crystals, our DFT code and VASP agreed within 0.05 eV on a centre and 1 point on a share nine times in ten, but another choice of orbitals often changes a share by 10 to 60% of itself, and typically moves a centre by 0.1 eV, or by 0.3 for an early metal's d and 0.7 for a metal's p."}, "notes": ["Our DFT code projects the states on free atoms' orbitals, made orthogonal by Löwdin's method, and our own script averages over energy, so counts and shares are approximate.", "A shell's centre is the mean energy of the middle 80% of its filled states, over all its element's atoms, and its marks are the means around their 10% and 90% points. Its count includes its share of the bonds, so a formally empty shell has one too.", "Energies are from the valence-band top, and states are counted down to −12 eV, or −17 for Tl 6s, Tl 6p, Ce 5d and I 5p. A shell may have gaps between its marks, so its centre is a mean and needn't be a level. Weight in a distant band can pull a mark far out, and the centre too.", "The shares of the highest filled and the lowest empty state are means over any states that are degenerate with them. Those within 0.3 eV can differ, since a flatter band nearby can outweigh that state.", "The rest of the states lies in shells that aren't named, such as most elements' outer s, or in no orbital, as between the atoms. Most metals' empty p shells aren't projected on, so their neighbours' counts and shares take in part of that weight.", "The d shell of Ce is wide enough to take in part of the neighbours' states, so its weight in the filled states can be too high.", "These states are calculated without spin–orbit coupling, which would split Ce 4f, I 5p and Tl 6p.", "The remaining notes are on the crystal's structure and ground state.", "r²SCAN leaves the 4f electron of trivalent Ce at the Fermi level, which can make an insulator a metal. A partly filled 4f shell has several states in r²SCAN, and a calculation can end in one that is up to 0.1 eV per atom above the lowest."], "caution": "The crystal's structure or ground state is in some doubt; see the notes after the results.", "structure": {"cell": {"a": 9.624, "b": 12.478, "c": 7.862, "beta": 108.57}, "sites": [["Tl", "2a", 0, 0, 0], ["Tl", "4b", 0.0924, 0.2485, 0.4622], ["Ce", "2a", 0.5073, 0, 0.9193], ["I", "2a", 0.1711, 0, 0.6586], ["I", "2a", 0.3714, 0, 0.2149], ["I", "2a", 0.6856, 0, 0.66], ["I", "4b", 0.2575, 0.3488, 0.1681], ["I", "4b", 0.4311, 0.2362, 0.7834]], "relaxed_in": "r²SCAN+rVV10", "starting_structure": "a calculated one from the Alexandria database"}, "values": {"filled_shells": {"Tl 6s": {"electrons_per_atom": 2.0, "centre_eV": -4.18, "lower_mark_eV": -5.2, "upper_mark_eV": -0.7}, "Tl 6p": {"electrons_per_atom": 1.0, "centre_eV": null, "lower_mark_eV": null, "upper_mark_eV": -1.0}, "Ce 5d": {"electrons_per_atom": 2.0, "centre_eV": null, "lower_mark_eV": null, "upper_mark_eV": -1.1}, "Ce 4f": {"electrons_per_atom": 1.1, "centre_eV": -1.02, "lower_mark_eV": -1.9, "upper_mark_eV": -0.3}, "I 5p": {"electrons_per_atom": 5.2, "centre_eV": -1.7, "lower_mark_eV": -3.2, "upper_mark_eV": -0.5}}, "shares_within_0.3_eV_of_the_valence_band_top_percent": {"I 5p": 88, "Tl 6s": 5, "Ce 4f": 4, "Tl 6p": 2, "Ce 5d": 1, "the rest": 1}, "shares_within_0.3_eV_of_the_conduction_band_bottom_percent": {"Ce 4f": 92, "I 5p": 6}, "shares_of_the_highest_filled_state_percent": {"I 5p": 97, "Tl 6s": 1, "Ce 4f": 1, "Ce 5d": 1, "the rest": 1}, "shares_of_the_lowest_empty_state_percent": {"Ce 4f": 97, "I 5p": 2}}, "ground_state": {"method": "r²SCAN+rVV10", "program": "our DFT code", "energy_above_hull_meV_per_atom": 74, "magnetic_order": "none"}, "notes_on_the_results": {"notes": ["Part of Tl 6p lies far down, among the s bands, which pull its lower mark down to −12.0 eV, and can pull its centre too, which comes out at −3.72 eV, so neither is given as a value.", "Part of Ce 5d lies far down, among the s bands, which pull its lower mark down to −10.6 eV, and can pull its centre too, which comes out at −2.94 eV, so neither is given as a value.", "The remaining notes are on the crystal's structure and ground state.", "The crystal's relaxation moved far from the starting structure.", "In r²SCAN+rVV10, a gap as narrow as this crystal's is often half the real one, or less.", "Its Ce comes out tetravalent, with no moment, which is doubtful in a compound without N, O, F or Cl: in our tests Ce was trivalent in all 30 such compounds that had a gap and a measured structure, though most of their formulas ask for that. So the real crystal, if it exists, may have moments on Ce, and then a narrower gap or none, whatever the method's usual error."]}, "run_times": {"this_property": ["Our DFT code, r²SCAN+rVV10 single point with density of states (11 atoms, 4×4×4 k-mesh, 8×8×8 k-mesh for the density of states): 3.1 min on 16 vCPUs (Intel Xeon)."]}}